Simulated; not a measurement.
{"formula": "CsYCdSe3", "space_group": "Cmcm", "property": "point defect", "of": {"defect": "Cd vacancy"}, "method": {"name": "HSE06 supercell at one k-point, with the atoms held where r²SCAN+rVV10 left them after a search in PBEsol, and corrected for its size", "program": "VASP 6.6.1, with our DFT code for the band gap and the permittivities, and pydefect 0.10.1 for the correction", "known_error": "This sort of defect wasn't checked systematically, but donors' levels deeper than 0.1 eV were 0.3 eV from measured ones on average, and anion vacancies' 0.5 eV; it binds localised holes less deeply than our study in r²SCAN, by up to 2 eV in the widest gaps."}, "notes": ["Charges from +4 to −2 were calculated, in a supercell of 48 atoms whose images lie 10.2 Å apart. There, at one mean-value k-point, away from Γ, VASP relaxed 45 defect structures with PBEsol, and then, with r²SCAN+rVV10, the best at each charge that the defect held. A relaxation stops, often at its first step in the second functional, once it is predicted to gain under 4 meV more in the first or 8 meV in the second, and that gain is counted. One that runs out of steps may have up to 50 meV left. The size correction (after Kumagai and Oba) uses a static permittivity of 7.0 to 13.3 by axis.", "VASP then ran HSE06 on six of the defect's structures and on the perfect cell, with the atoms held. Those are the states that were stable in r²SCAN or might become so, and the hybrid hasn't tested any other charge. The valence-band top is the perfect cell's highest level, moved by r²SCAN's step from its k-point to the true top, and the gap of 3.1 eV is HSE06's by our DFT code.", "At a charge of 0 or above, the vacancy's holes can bond the anions around it in many ways. So further starting structures brought those anions together, or moved one towards the empty site. The most promising new structures, if any, were also relaxed in r²SCAN+rVV10, and count where it finds them clearly lower. A still lower one isn't ruled out.", "The remaining notes are on the crystal's structure and ground state.", "The gap in r²SCAN+rVV10 is typically 20 to 30% too narrow, by our tests."], "caution": "Some of these results are doubtful; see the notes after them.", "values": {"host_band_gap_eV": 3.14, "stable_charges": [2, 0, -2], "further_charges_may_be_stable": true, "transition_levels": [{"charges": "+2/0", "above_valence_band_eV": 0.36, "below_conduction_band_eV": 2.78}, {"charges": "0/-2", "above_valence_band_eV": 1.05, "below_conduction_band_eV": 2.09}]}, "structure": {"cell": {"a": 4.247, "b": 15.82, "c": 11.094}, "sites": [["Cs", "4c", 0, 0.2571, 0.25], ["Y", "4a", 0, 0, 0], ["Cd", "4c", 0, 0.5431, 0.25], ["Se", "4c", 0, 0.9407, 0.25], ["Se", "8f", 0, 0.379, 0.5444]], "relaxed_in": "r²SCAN+rVV10", "starting_structure": "a measured one from the Crystallography Open Database"}, "ground_state": {"method": "r²SCAN+rVV10", "program": "our DFT code", "energy_above_hull_meV_per_atom": 0, "magnetic_order": "none"}, "notes_on_the_results": {"notes": ["As the Fermi level rises through the gap, the defect's charge goes from +2 to 0, then −2. (+2/0) lies 0.36 eV above the valence-band top and 2.78 eV below the conduction-band bottom. It takes more than one electron at once, and there the charge +1 lies at most 0.36 eV higher (which is what a free hole adds to the charge of 0), so the size of any negative U isn't known. (0/−2) lies 1.05 eV above the valence-band top and 2.09 eV below the conduction-band bottom. It takes more than one electron at once (negative U), and there the charge −1 lies 0.21 eV higher.", "Counting from the valence-band top, the study from r²SCAN+rVV10's energies, in the same gap, has (+2/0) at 0.27 eV; (0/−1) unsettled at 0.60 eV; (−1/−2) at 1.18 eV. That study's energy at a charge of −1 isn't plain r²SCAN's, whose self-interaction tends to spread a carrier. The trapped hole's energy is taken from its orbital, as calculated in the same structure without that carrier.", "At a charge of −2, its 4 nearest Se (at first 2.59 to 2.67 Å away) move about 0.05 Å inwards. At a charge of 0, one Se atom nearby moves 1.1 Å towards the site, and then has 1 Se at 2.41 Å and 1 Y at 2.85 Å, while one other Se atom moves 0.9 Å towards the site. At a charge of +2, one Se atom nearby moves 2.9 Å, into the empty site, and then has 3 Se at 2.43 to 2.63 Å.", "With self-interaction taken out, the study in r²SCAN traps a hole 1.18 eV from the valence-band top, at a charge of −1. Methods can differ by half an eV or more on such a carrier, even on one structure.", "At a charge of +2 it has in effect become Se on Cd's site beside a vacancy of Se. No barrier to that change was calculated, so a plain vacancy may persist, with other levels. Only the nearest neighbours are listed, so longer bonds may be left out.", "HSE06 often makes so wide a gap too narrow, by a few tenths of an eV or, in the widest, by over 2 eV, so levels may lie further from one edge or both than is given, and one just inside the true gap may be missed."]}, "run_times": {"this_property": ["Our DFT code, r²SCAN single point, 2 runs (12 atoms): 15 s (24 k-points) and 19 s (120 k-points) on 4 vCPUs (AMD EPYC).", "Our DFT code, r²SCAN single point with band energies (12 atoms, 24 k-points, bands at 49 k-points): 9 s on 16 vCPUs (Intel Xeon).", "Our DFT code, r²SCAN single point with band energies (12 atoms, 24 k-points, bands at 8 k-points): 12 s on 4 vCPUs (AMD EPYC).", "Our DFT code, HSE06 single point with band energies (12 atoms, 24 k-points, bands at 1 k-point): 77 s on 16 vCPUs (AMD EPYC).", "Our DFT code, r²SCAN single point with band energies (12 atoms, 81 k-points, bands at 4 k-points): 21 s on 4 vCPUs (Intel Xeon).", "Our DFT code, r²SCAN DFPT Γ-point phonons, permittivity and Born charges with their ground state (12 atoms, 40 k-points, further k-points of its own for the field's response): 59 s on 16 vCPUs (AMD EPYC).", "pydefect, finite-size charge corrections, 56 runs: 1 to 5 s each on 4 vCPUs, summing to 2.6 min.", "Its runs, timed or not, include those on the perfect crystal, and the semilocal search for the defect's structures."]}}